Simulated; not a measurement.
{"formula": "AgAlO2", "space_group": "Pna2_1", "property": "point defect", "of": {"defect": "Sr on Ag's site"}, "method": {"name": "r²SCAN supercell at one k-point, searched from several starting structures in PBEsol, corrected for its size, and set against HSE06's band edges", "program": "VASP 6.6.1, with our DFT code for the band edges and the permittivity, and pydefect 0.10.1 for the correction", "known_error": "Twenty donors' levels were 0.15 eV from measured ones on average, but the seven deeper than 0.1 eV were 0.4 off and the worst 1.4; formation energies were 0.5 eV off for Schottky and Frenkel pairs, nearly all in halides, and a like calculation of neutral oxygen vacancies was 0.8 eV off."}, "notes": ["Charges from +1 to −1 were calculated, in a supercell of 64 atoms whose images lie 10.3 Å apart. There, at one mean-value k-point, away from Γ, VASP relaxed eight defect structures with PBEsol, and then, with r²SCAN, the best at each charge that the defect held. A relaxation stops, often at its first step in the second functional, once it is predicted to gain under 4 meV more in the first or 8 meV in the second, and that gain is counted. One that runs out of steps may have up to 50 meV left. The size correction (after Kumagai and Oba) uses a static permittivity of 7.6 to 9.8 by axis.", "Only the nearest neighbours are listed, so longer bonds may be left out.", "The remaining notes are on the crystal's structure and ground state.", "A real form can lie above another if it is made at high pressure or temperature. DFT can also misrank two forms, as r²SCAN puts rutile above anatase, and hcp Co above bcc.", "r²SCAN puts Cu's and Ag's filled d levels too high, so such a compound's gap is typically 0.8 to 1.5 eV too narrow, and can close."], "caution": "Some of these results are doubtful; see the notes after them.", "values": {"host_band_gap_eV": 2.39, "stable_charges": [1, 0], "transition_levels": [{"charges": "+1/0", "above_valence_band_eV": 2.32, "below_conduction_band_eV": 0.07, "kind": "shallow donor"}], "formation_energy_with_fermi_level_at_valence_band_top_eV": {"+1": -0.53, "0": 1.79}, "formation_energy_with_fermi_level_in_mid_gap_eV": 0.67, "growth_for_these_energies": {"chemical_potentials_from_elements_at_0_K_eV": {"Sr": -6.73, "Ag": -0.07}, "in_equilibrium_with": ["the phases into which the crystal would decompose, in its place", "solid Al₂O₃ from the Materials Project", "solid Ag₃O from the Materials Project", "solid SrAl₁₂O₁₉ from the Materials Project"]}}, "structure": {"cell": {"a": 5.395, "b": 6.97, "c": 5.417}, "sites": [["Ag", "4a", 0.053, 0.135, 0], ["Al", "4a", 0.0643, 0.6245, -0.0002], ["O", "4a", 0.0313, 0.5682, 0.3145], ["O", "4a", 0.1217, 0.1735, 0.4355]], "relaxed_in": "r²SCAN", "starting_structure": "a measured one from the Crystallography Open Database"}, "ground_state": {"method": "r²SCAN", "program": "our DFT code", "energy_above_hull_meV_per_atom": 83, "magnetic_order": "none"}, "notes_on_the_results": {"notes": ["Aligned by the mean electrostatic potential, HSE06's valence-band top lies 0.87 eV below r²SCAN's, and its conduction-band bottom 0.27 eV above r²SCAN's, whose gap is 1.25 eV with the supercell's settings. Unless it is said below, a deep level stays put while those edges move, so its depth changes by that edge's shift.", "The level (+1/0) is shallow: no deeper state of its electron was found by a search that began in PBEsol, and a hydrogen-like model with a calculated band mass of 0.39 free-electron masses binds it by roughly 0.069 eV.", "At a charge of +1, it has 5 O at 2.41 to 2.82 Å, where Ag had 4 O at 2.34 to 2.50 Å.", "By these energies the crystal can't form from O₂ at 1000 K and 1 bar (−1.10 eV for O), so, of the growths that its competing phases allow, the one that needs the least of that gas is taken, whether or not it is the best. These energies put the crystal 24 meV per atom above its competing phases of other formulas, which is within the functional's error, so it is taken as level with them, which narrows the chemical potentials' range or fixes them.", "At a charge of −1 the extra electrons spread widely from each of the search's usual starting structures that settled in PBEsol, whose conduction band lies too low. So four distorted starting structures were relaxed again at a k-point where that band lies 1.06 eV higher. None gave a settled structure with those electrons localised in the gap. A DX centre isn't ruled out.", "With the Fermi level less than 0.53 eV above the valence-band top its energy is below zero, so it would form until it had pushed the Fermi level back.", "The remaining notes are on the crystal's structure and ground state.", "The crystal lies 83 meV per atom above another structure of this formula, a measured one (COD 1509232) in space group P6_3/mmc."]}, "run_times": {"this_property": ["Our DFT code, r²SCAN single point (16 atoms, 54 k-points): 9 s on 4 vCPUs (AMD EPYC).", "Our DFT code, HSE06 single point (16 atoms, 90 k-points): 58 s on 16 vCPUs (AMD EPYC).", "Our DFT code, r²SCAN single point with band energies (16 atoms, 108 k-points, bands at 4 k-points): 19 s on 4 vCPUs (AMD EPYC).", "Our DFT code, r²SCAN DFPT Γ-point phonons, permittivity and Born charges with their ground state (16 atoms, 96 k-points, further k-points of its own for the field's response): 84 s on 16 vCPUs (AMD EPYC).", "pydefect, finite-size charge corrections, 7 runs: 2 to 3 s each on 4 vCPUs (AMD EPYC), summing to 15 s.", "Its runs, timed or not, include those on the perfect crystal, and any on an element, but not those behind its hull of competing phases."]}}